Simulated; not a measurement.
{"formula": "MnPd8Al2", "space_group": "C2/m", "property": "magnetic moments under pressure", "method": {"name": "r²SCAN, from cells of slightly less and more volume with the shape and atoms relaxed, at 0 K", "program": "dft", "known_error": "In our tests of r²SCAN on three strongly magnetic metals, the net moment's fall with pressure was within 12% of the measured one in two of them, but three times too small in YFe₂, and in 29 crystals whose d ln m/d ln V was 1 or more, another meta-GGA found no magnetic order in half, and typically differed by a factor of two in the rest."}, "notes": ["The remaining notes are on the crystal's structure and ground state.", "r²SCAN can give a metal moments that are too large, or that the real one lacks, and can choose the wrong order."], "values": {"log_moment_slope_with_log_volume": 0.26, "hydrostatic_bulk_modulus_GPa": 164}, "structure": {"cell": {"a": 13.531, "b": 4.057, "c": 6.243, "beta": 109.61}, "sites": [["Mn", "2a", 0, 0, 0], ["Pd", "4i", 0.1051, 0, 0.4675], ["Pd", "4i", 0.1777, 0, 0.9301], ["Pd", "4i", 0.3473, 0, 0.7842], ["Pd", "4i", 0.4585, 0, 0.27], ["Al", "4i", 0.2812, 0, 0.3438]], "relaxed_in": "r²SCAN", "starting_structure": "a calculated one from the Alexandria database"}, "ground_state": {"method": "r²SCAN", "program": "dft", "energy_above_hull_meV_per_atom": 24, "magnetic_order": "antiferromagnetic"}, "notes_on_the_results": {"notes": ["With 2% less and more volume (steps of 0.02 in ln V), and the shape and atoms relaxed, in the same magnetic order, the pressure changes by +3.46 and −3.11 GPa, which is a bulk modulus of 164 GPa. Each 1% of volume changes a by 0.32%, b by 0.34% and c by 0.36%, and the angles too.", "The integral of the spin density's size, which is 0.45 μB per atom, changes by −0.54% when squeezed and by +0.52% when stretched, so d ln m/d ln V is 0.26."]}, "run_times": {"this_property": ["r²SCAN relaxation in a fixed cell, 9 runs (22 atoms, 288 k-points, spin-polarised): from 33 s (2 steps) to 2.3 min (3 steps) on 16 vCPUs, summing to 14 min."]}}